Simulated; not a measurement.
{"formula": "TlInSe2", "space_group": "I4/mcm", "property": "relaxed structure and ground state", "method": {"name": "vdW-DF2", "program": "VASP 6.6.1", "in_general": "The crystal is relaxed with density functional theory in VASP, a plane-wave PAW code, using vdW-DF2, a nonlocal van der Waals functional, with spin. DFT starts from a learned potential's guess (PET-MAD or PET-OMat) where that lies near the starting structure, and from the starting structure too where the guess goes far. A few collinear magnetic orders are tried wherever a moment survives, and the relaxation keeps the starting symmetry unless such an order lowers it. All this is at 0 K, for perfectly ordered crystals, without zero-point energy, spin–orbit coupling or a Hubbard U. VASP gives the energies, forces and stresses, and our own optimiser moves the atoms and the cell, with the stress corrected for the finite cutoff.", "caveats": ["Spin–orbit coupling, which is left out, may narrow or close this gap. In our tests on 202 insulators with thallium, pooled over methods from PBE and r²SCAN to hybrids and G₀W₀, it took 0.15 eV off the gap in the median, and up to 1.0."]}, "values": {"volume_Å3_per_atom": 32.78, "density_g_per_cm3": 6.04, "formation_energy_eV_per_atom": -0.55, "band_gap_eV": 0.93, "least_direct_gap_eV": 0.93, "magnetic_order": "none"}, "structure": {"cell": {"a": 8.527, "c": 7.212}, "sites": [["Tl", "4a", 0, 0, 0.25], ["In", "4b", 0, 0.5, 0.25], ["Se", "8h", 0.1693, 0.6693, 0]], "relaxed_in": "vdW-DF2", "starting_structure": "a measured one from the Crystallography Open Database", "before_relaxation": {"space_group": "I4/mcm", "cell": {"a": 8.064, "c": 6.833}, "sites": [["Tl", "4a", 0, 0, 0.25], ["In", "4b", 0, 0.5, 0.25], ["Se", "8h", 0.174, 0.674, 0]]}}, "measured": ["Measured at an unlisted temperature: a = 8.064 Å and c = 6.833 Å (Banys et al., Materials Letters 9, 269, 1990; COD 1537727). The relaxed volume is 18.0% larger. In the measured cell, the relaxed fractional coordinates put every atom within 0.06 Å of its measured place."], "notes_on_the_results": {"notes": ["Relaxed TlInSe₂: space group I4/mcm, 8 atoms in the primitive cell, 32.78 Å³ per atom, 6.04 g/cm³", "Neighbours: Tl has 2 Tl at 3.61 Å (180° apart). In has 4 Se at 2.72 Å [InSe₄ tetrahedron, angles 97 to 116°]. Se has 2 In at 2.72 Å (83° apart). The shortest In–In distance is 3.61 Å.", "The strongest bonds, judged by their lengths, form chains, and the shortest contact between those is Tl–Se at 3.65 Å.", "Formation energy: −0.550 eV per atom, from hcp Tl (space group P6_3/mmc), tetragonal In (space group I4/mmm) and trigonal Se (space group P3_121).", "Magnetism: no moments survive from a start with parallel spins.", "Band gap (vdW-DF2): 0.93 eV, direct, at the zone-boundary point k = (1, 0, 0). Spin–orbit coupling, which is left out, may narrow or close this gap. In our tests on 202 insulators with thallium, pooled over methods from PBE and r²SCAN to hybrids and G₀W₀, it took 0.15 eV off the gap in the median, and up to 1.0. Here k is in the reciprocal axes of the conventional cell."]}, "run_times": {"this_calculation": ["VASP, vdW-DF2 single point (8 atoms, 3×3×3 k-mesh, spin-polarised, light settings): 39 s on 16 vCPUs (Intel Xeon).", "The learned potential PET-OMat, finite-difference Hessian to precondition DFT's relaxation, 2 runs (8 atoms): 8 to 10 s each on 4 vCPUs (AMD EPYC).", "VASP, vdW-DF2 relaxation, 2 runs (8 atoms): 1.8 min (72 k-points, 3 steps) and 2.1 min (3×3×3 k-mesh, 4 steps) on 16 vCPUs (AMD EPYC).", "VASP, vdW-DF2 single point with band energies (8 atoms, 72 k-points, bands at 62 k-points): 62 s on 16 vCPUs (AMD EPYC).", "Together these used 91 vCPU-minutes."]}}